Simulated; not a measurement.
{"formula": "RbPdNpSe3", "space_group": "P2_1/m", "property": "band gap", "method": {"name": "HSE06, without phonons or spin–orbit coupling", "program": "dft", "known_error": "In our tests HSE06 left no gap in two magnets that are measured to have one of about 1 eV or more."}, "notes": ["The calculation keeps the crystal's symmetry, so it could miss a gap that needs orbitals or charges to order, or atoms to pair.", "The remaining notes are on the crystal's structure and ground state.", "A partly filled 5f shell has several states in r²SCAN, and a calculation can end in one that is up to 0.1 eV per atom above the lowest, with another gap and another ranking of the magnetic orders.", "The ground state's moments on neptunium are the spins alone, without the orbital moments that spin–orbit coupling brings. The real moments on neptunium, and their order, may be quite different, or they may vanish.", "r²SCAN puts the filled 5f levels of neptunium too high and the empty ones too low, which can close a gap.", "r²SCAN+rVV10 can give a metal moments that are too large, or that the real one lacks, and can choose the wrong order."], "values": {"band_gap_eV": 0.0}, "structure": {"cell": {"a": 8.996, "b": 4.225, "c": 9.677, "beta": 108.96}, "sites": [["Rb", "2e", 0.2078, 0.25, 0.248], ["Pd", "2e", 0.089, 0.25, 0.5812], ["Np", "2e", 0.6872, 0.25, 0.1548], ["Se", "2e", 0.1156, 0.25, 0.867], ["Se", "2e", 0.5334, 0.25, 0.8439], ["Se", "2e", 0.7897, 0.25, 0.4611]], "relaxed_in": "r²SCAN+rVV10", "starting_structure": "a calculated one from the Alexandria database"}, "ground_state": {"method": "r²SCAN+rVV10", "program": "dft", "energy_above_hull_meV_per_atom": 48, "band_gap_eV": 0.0, "band_gap_with_spin_orbit_eV": 0.0, "magnetic_order": "antiferromagnetic"}, "notes_on_the_results": {"notes": ["The remaining notes are on the crystal's structure and ground state.", "Spin–orbit coupling takes the ground state's density of states at the Fermi level from 0.23 to 0.13 per eV per atom."]}, "run_times": {"this_property": ["HSE06 single point with band energies, 2 runs (24 atoms, 18 k-points, bands at 7 k-points, spin-polarised): 62 to 79 min each on 32 vCPUs (Intel Xeon).", "PBEsol+U single point, 3 runs (24 atoms, 6 k-points, spin-polarised): 48 s to 4.6 min each on 4 vCPUs (Intel Xeon), summing to 7.7 min.", "PBEsol+U search for the lowest filling of the orbitals (24 atoms, 6 k-points, spin-polarised, light settings): 2.0 min on 4 vCPUs (Intel Xeon).", "Together these used 76 vCPU-hours."]}}